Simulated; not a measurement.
{"formula": "Nd3Cu3Sb4", "space_group": "I-43d", "property": "orbital make-up of the electronic states", "method": {"name": "r²SCAN, with Löwdin's projections of the states", "program": "our DFT code", "known_error": "In our tests on 61 crystals, our DFT code and VASP agreed within 0.05 eV on a centre and 1 point on a share nine times in ten, but another choice of orbitals often changes a share by 10 to 60% of itself, and typically moves a centre by 0.1 eV, or by 0.3 for an early metal's d and 0.7 for a metal's p."}, "notes": ["Our DFT code projects the states on free atoms' orbitals, made orthogonal by Löwdin's method, and our own script averages over energy, so counts and shares are approximate.", "A shell's centre is the mean energy of the middle 80% of its filled states, over all its element's atoms, and its marks are the means around their 10% and 90% points. Its count includes its share of the bonds, so a formally empty shell has one too.", "Energies are from the valence-band top, and states are counted down to −12 eV, or −17 for Nd 5d, Sb 5s and Sb 5p. A shell may have gaps between its marks, so its centre is a mean and needn't be a level. Weight in a distant band can pull a mark far out, and the centre too.", "The shares of the highest filled and the lowest empty state are means over any states that are degenerate with them. Those within 0.3 eV can differ, since a flatter band nearby can outweigh that state.", "The rest of the states lies in shells that aren't named, such as most elements' outer s, or in no orbital, as between the atoms. Most metals' empty p shells aren't projected on, so their neighbours' counts and shares take in part of that weight.", "The d shell of Nd is wide enough to take in part of the neighbours' states, so its weight in the filled states can be too high.", "These states are calculated without spin–orbit coupling, which would split Sb 5p.", "The remaining notes are on the crystal's structure and ground state.", "Nd is calculated as trivalent, with its 4f electrons held in the core, so their moment and levels are left out. Its PAW file is pslibrary's, regenerated with an added f projector that was set by agreement with VASP.", "The ground state's values with spin–orbit coupling are our DFT code's without it, plus the changes that VASP finds in r²SCAN, since our DFT code can't add it with our PAW files that hold 4f electrons in the core."], "caution": "The crystal's structure or ground state is in some doubt; see the notes after the results.", "values": {"filled_shells": {"Nd 5d": {"electrons_per_atom": 2.3, "centre_eV": -2.62, "lower_mark_eV": null, "upper_mark_eV": -0.7}, "Cu 3d": {"electrons_per_atom": 9.7, "centre_eV": -3.36, "lower_mark_eV": -4.0, "upper_mark_eV": -2.4}, "Sb 5s": {"electrons_per_atom": 1.6, "centre_eV": -9.41, "lower_mark_eV": -10.3, "upper_mark_eV": -5.5}, "Sb 5p": {"electrons_per_atom": 3.8, "centre_eV": -2.64, "lower_mark_eV": -4.9, "upper_mark_eV": -0.7}}, "shares_within_0.3_eV_of_the_valence_band_top_percent": {"Sb 5p": 63, "Nd 5d": 24, "Cu 3d": 6, "Sb 5s": 1, "the rest": 6}, "shares_within_0.3_eV_of_the_conduction_band_bottom_percent": {"Nd 5d": 60, "Sb 5p": 18, "Cu 3d": 8, "Sb 5s": 1, "the rest": 13}, "shares_of_the_highest_filled_state_percent": {"Sb 5p": 62, "Nd 5d": 28, "Cu 3d": 4, "Sb 5s": 1, "the rest": 6}, "shares_of_the_lowest_empty_state_percent": {"Nd 5d": 62, "Sb 5p": 14, "Cu 3d": 10, "the rest": 14}}, "structure": {"cell": {"a": 9.748}, "sites": [["Nd", "12a", 0.375, 0, 0.25], ["Cu", "12b", 0.875, 0, 0.25], ["Sb", "16c", 0.0784, 0.0784, 0.0784]], "relaxed_in": "r²SCAN", "starting_structure": "a calculated one from the Materials Project"}, "ground_state": {"method": "r²SCAN", "program": "our DFT code", "energy_above_hull_meV_per_atom": 0, "magnetic_order_without_4f_moments": "none"}, "notes_on_the_results": {"notes": ["Part of Nd 5d lies far down, among the s bands, which pull its lower mark down to −7.4 eV, so that isn't given as a value.", "The remaining notes are on the crystal's structure and ground state.", "The ground state's band edges weren't searched for again with spin–orbit coupling, so its gap with that may be too wide.", "Without spin–orbit coupling, a narrow gap in r²SCAN of a compound of Sb, Te, Hg or Tl can be too wide as well as too narrow."]}, "run_times": {"this_property": ["Our DFT code, r²SCAN single point with density of states (20 atoms, 5×5×5 k-mesh, 8×8×8 k-mesh for the density of states): 45 s on 16 vCPUs (AMD EPYC)."]}}